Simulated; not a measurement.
{"formula": "BaInGaF6", "space_group": "P3m1", "property": "point defect", "of": {"defect": "interstitial H"}, "method": {"name": "HSE06 supercell at one k-point, with the atoms held where r²SCAN left them after a search in PBEsol, and corrected for its size", "program": "VASP 6.6.1, with our DFT code for the band gap and the permittivities, and pydefect 0.10.1 for the correction", "known_error": "Hydrogen's levels were 0.09 eV from measured ones on average in eight semiconductors, though in wide gaps it came out deep where a shallow state is also seen."}, "notes": ["Charges from +1 to −1 were calculated, in a supercell of 54 atoms whose images lie 9.9 Å apart. There, at one mean-value k-point, away from Γ, VASP relaxed 13 defect structures with PBEsol, and then, with r²SCAN, the best at each charge that the defect held. A relaxation stops, often at its first step in the second functional, once it is predicted to gain under 4 meV more in the first or 8 meV in the second, and that gain is counted. One that runs out of steps may have up to 50 meV left. The size correction (after Kumagai and Oba) uses a static permittivity of 19 to 29 by axis.", "Only its likeliest places were calculated, so a lower one may have been missed. Only the nearest neighbours are listed, so longer bonds may be left out.", "The remaining notes are on the crystal's structure and ground state.", "The gap of a halide in r²SCAN is typically 25 to 35% too narrow, by our tests."], "caution": "Some of these results are doubtful; see the notes after them.", "values": {"host_band_gap_eV": 4.81, "stable_charges": [1, -1], "transition_levels": [{"charges": "+1/-1", "above_valence_band_eV": 2.36, "below_conduction_band_eV": 2.45}]}, "structure": {"cell": {"a": 5.736, "c": 4.709}, "sites": [["Ba", "1a", 0, 0, 0], ["In", "1b", "1/3", "2/3", 0.4682], ["Ga", "1c", "2/3", "1/3", 0.6732], ["F", "3d", 0.5093, 0.4907, 0.9032], ["F", "3d", 0.8302, 0.1698, 0.4653]], "relaxed_in": "r²SCAN", "starting_structure": "a calculated one from the Alexandria database"}, "ground_state": {"method": "r²SCAN", "program": "our DFT code", "energy_above_hull_meV_per_atom": 43, "magnetic_order": "none"}, "notes_on_the_results": {"notes": ["VASP then ran HSE06 on three of the defect's structures and on the perfect cell, with the atoms held. Those are the states that were stable in r²SCAN or might become so, and the hybrid hasn't tested any other charge. The valence-band top is the perfect cell's highest level, moved by r²SCAN's step from its k-point to the true top, and the gap of 4.8 eV is HSE06's by our DFT code.", "As the Fermi level rises through the gap, the defect's charge goes from +1 to −1. (+1/−1) lies 2.36 eV above the valence-band top and 2.45 eV below the conduction-band bottom. It takes more than one electron at once (negative U), and there the charge 0 lies 1.05 eV higher.", "Counting from the valence-band top, the study from r²SCAN's energies, in the same gap, has (+1/−1) at 2.23 eV.", "At a charge of +1, it has 2 F at 1.12 to 1.17 Å. At a charge of −1, it has 1 Ga at 1.52 Å.", "Not every starting structure settled in the search for a distortion that traps a hole at a charge of −1, so a lower state at a charge of 0 may have been missed.", "HSE06 often makes so wide a gap too narrow, by a few tenths of an eV or, in the widest, by over 2 eV, so levels may lie further from one edge or both than is given, and one just inside the true gap may be missed."]}, "run_times": {"this_property": ["Our DFT code, r²SCAN single point (9 atoms, 80 k-points): 8 s on 4 vCPUs (Intel Xeon).", "Our DFT code, HSE06 single point (9 atoms, 48 k-points): 15 s on 16 vCPUs (Intel Xeon).", "Our DFT code, r²SCAN single point with band energies (9 atoms, 150 k-points, bands at 4 k-points): 9 s on 4 vCPUs (Intel Xeon).", "Our DFT code, r²SCAN DFPT Γ-point phonons, permittivity and Born charges with their ground state (9 atoms, 80 k-points, further k-points of its own for the field's response): 34 s on 16 vCPUs (Intel Xeon).", "pydefect, finite-size charge corrections, 24 runs: 2 to 3 s each on 4 vCPUs, summing to 51 s.", "Its runs, timed or not, include those on the perfect crystal, and the semilocal search for the defect's structures."]}}